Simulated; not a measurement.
{"formula": "Ba4SnGe", "space_group": "C2/c", "property": "orbital make-up of the electronic states", "method": {"name": "r²SCAN, with Löwdin's projections of the states", "program": "our DFT code", "known_error": "In our tests on 61 crystals, our DFT code and VASP agreed within 0.05 eV on a centre and 1 point on a share nine times in ten, but another choice of orbitals often changes a share by 10 to 60% of itself, and typically moves a centre by 0.1 eV, or by 0.3 for an early metal's d and 0.7 for a metal's p."}, "notes": ["Our DFT code projects the states on free atoms' orbitals, made orthogonal by Löwdin's method, and our own script averages over energy, so counts and shares are approximate.", "A shell's centre is the mean energy of the middle 80% of its filled states, over all its element's atoms, and its marks are the means around their 10% and 90% points. Its count includes its share of the bonds, so a formally empty shell has one too.", "Energies are from the Fermi level, and states are counted down to −17 eV. A shell may have gaps between its marks, so its centre is a mean and needn't be a level. Weight in a distant band can pull a mark far out, and the centre too.", "Densities of states are of both spins, and are converged to about 5%, except beside narrow peaks and in dips. Those at the Fermi level are averaged over about 0.1 eV, so beside a steep edge they take in its tail.", "The rest of the states lies in shells that aren't named, such as most elements' outer s, or in no orbital, as between the atoms. Most metals' empty p shells aren't projected on, so their neighbours' counts and shares take in part of that weight.", "The empty d shell of Ba is projected on for the shares, and not for the counts.", "The d shell of Ba is wide enough to take in part of the neighbours' states, so its weight at the Fermi level can be too high.", "These states are calculated without spin–orbit coupling, which would split Ba 5p and Sn 5p."], "caution": "The crystal's structure or ground state is in some doubt; see the notes after the results.", "values": {"filled_shells": {"Ba 5p": {"electrons_per_atom": 6.0, "centre_eV": -14.27, "lower_mark_eV": -14.6, "upper_mark_eV": -14.0}, "Sn 5s": {"electrons_per_atom": 1.7, "centre_eV": -6.4, "lower_mark_eV": -6.5, "upper_mark_eV": -6.0}, "Sn 5p": {"electrons_per_atom": 4.3, "centre_eV": -0.98, "lower_mark_eV": -1.8, "upper_mark_eV": -0.5}, "Ge 4s": {"electrons_per_atom": 1.8, "centre_eV": -7.36, "lower_mark_eV": -7.7, "upper_mark_eV": -6.6}, "Ge 4p": {"electrons_per_atom": 4.1, "centre_eV": -1.14, "lower_mark_eV": -2.7, "upper_mark_eV": -0.5}}, "states_at_the_fermi_level_per_eV_per_atom": 0.35, "mean_states_per_eV_per_atom_in_ranges_from_the_fermi_level": {"−1.5 to 0 eV": 0.99, "−0.3 to 0 eV": 0.35, "0 to 0.3 eV": 0.35, "0 to 1.5 eV": 0.93}, "shares_at_the_fermi_level_percent": {"Ba 5d": 56, "Ge 4p": 16, "Sn 5p": 12, "Sn 5s": 1, "the rest": 15}, "states_at_the_fermi_level_per_eV_per_atom_of_its_element": {"Ba 5d": 0.3, "Sn 5s": 0.011, "Sn 5p": 0.25, "Ge 4s": 0.01, "Ge 4p": 0.35}}, "structure": {"cell": {"a": 10.637, "b": 15.458, "c": 7.624, "beta": 120.4}, "sites": [["Ba", "8f", 0.1187, 0.1709, 0.078], ["Ba", "8f", 0.2056, 0.4397, 0.2877], ["Sn", "4e", 0, 0.6352, 0.25], ["Ge", "4e", 0, 0.0011, 0.25]], "relaxed_in": "r²SCAN", "starting_structure": "a calculated one from the Alexandria database"}, "ground_state": {"method": "r²SCAN", "program": "our DFT code", "energy_above_hull_meV_per_atom": 82, "magnetic_order": "ferromagnetic", "kind_of_order_is_decided_in_this_method": false}, "notes_on_the_results": {"notes": ["Within 1.5 eV of the Fermi level the density of states, per eV and atom and averaged over about 0.1 eV, is highest (1.74) at −0.65 eV. It stays above half of that from −1.28 to −0.48 eV. Within 1.5 eV of the Fermi level it is lowest (0.31) at −0.10 eV.", "The remaining notes are on the crystal's structure and ground state.", "The magnetic order is undecided, since a rougher run with opposed spins, which are slight within the atomic spheres, ended near or below parallel spins and wasn't followed up. DFT often gives a metal weak moments that the real one lacks, so this one's may not be real."]}, "run_times": {"this_property": ["Our DFT code, r²SCAN single point with density of states, 2 runs (12 atoms, 150 k-points, 810-point k-mesh for the density of states, spin-polarised): 2.9 to 3.4 min each on 16 vCPUs.", "Of these, the runs added for the analysis of the shells (methods run: r²SCAN) used 46 vCPU-minutes.", "Of these, the runs added for the analysis of the Fermi level (methods run: r²SCAN) used 55 vCPU-minutes.", "A calculation may also rest on runs that weren't added for it."]}}